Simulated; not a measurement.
{"formula": "Bi2MnSe4", "space_group": "C2/m", "property": "effective masses", "method": {"name": "r²SCAN+rVV10 without spin–orbit coupling or phonons, as the bare bands' conductivity masses, averaged over each edge's carriers at 300 K", "program": "The DFT code and BoltzTraP2 26.3.1", "known_error": "We have no test on magnets, whose masses depend strongly on the functional."}, "notes": ["A carrier's mass is the harmonic mean over directions.", "The distance to the next band is the least at one k-point, among the states within 0.1 eV of the edge.", "The moments are held in their order, which a real crystal may have lost at 300 K. Another order, even of nearly the same energy, can halve or double a heavy mass.", "The remaining notes are on the crystal's structure and ground state.", "A crystal with this formula and space group has been made, but this one began from another, predicted structure, and needn't have the same arrangement of atoms.", "Without spin–orbit coupling, the gap in r²SCAN+rVV10 of a compound of Pb, Bi or Po can be far wider than the real one, as it is in PbTe and Bi₂Te₃.", "With spin–orbit coupling a gap in r²SCAN+rVV10 is usually too narrow, so it needn't be nearer the real one than the gap without.", "r²SCAN+rVV10 can choose the wrong magnetic order, or give one to a crystal that really has none."], "caution": "Some of these results are doubtful; see the notes after them.", "structure": {"cell": {"a": 14.559, "b": 4.043, "c": 7.15, "beta": 117.18}, "sites": [["Bi", "4i", 0.2725, 0, 0.283], ["Mn", "2a", 0, 0, 0], ["Se", "4i", 0.1102, 0, 0.4292], ["Se", "4i", 0.3823, 0, 0.0256]], "relaxed_in": "r²SCAN+rVV10", "starting_structure": "a calculated one from the Alexandria database"}, "values": {"electron_mass_mₑ": 0.21, "electron_masses_by_direction_mₑ": {"at 2° from c": 0.15, "along b": 0.18, "at 2° from the normal to the bc plane": 0.55}, "electron_density_of_states_mass_mₑ": 0.23, "effective_density_of_conduction_states_at_300_K_per_cm3": 2.8e+18, "distance_to_the_next_conduction_band_of_its_spin_eV": 0.45, "hole_mass_mₑ": 0.7, "hole_masses_by_direction_mₑ": {"along b": 0.64, "at 20° from [10−1]": 0.66, "at 21° from [101]": 0.84}, "hole_density_of_states_mass_mₑ": 2.8, "effective_density_of_valence_states_at_300_K_per_cm3": 1.1e+20, "distance_to_the_next_valence_band_of_its_spin_eV": 0.01}, "ground_state": {"method": "r²SCAN+rVV10", "program": "dft", "energy_above_hull_meV_per_atom": 48, "magnetic_order": "antiferromagnetic"}, "notes_on_the_results": {"notes": ["Spin–orbit coupling, which is left out, takes much of r²SCAN+rVV10's gap, so the real masses may be far from these, and even several times lighter.", "The magnetic cell is twice as large as the crystal's primitive cell. That folds the bands, so the next band can be the same one, brought from another wavevector.", "The remaining notes are on the crystal's structure and ground state.", "Another structure of this formula, one from the Materials Project in space group C2/m too but with its atoms arranged differently, lies 47 meV per atom below the crystal."]}, "run_times": {"this_property": ["r²SCAN+rVV10 single point with band energies, 7 runs (14 atoms, 120 k-points, spin-polarised): from 16 s (bands at 1 k-point) to 71 s (bands at 282 k-points) on 16 vCPUs (AMD EPYC), summing to 5.5 min.", "BoltzTraP2, band interpolation and Boltzmann transport (14 atoms, 12 bands, 734 irreducible k-points): 30 s on 4 vCPUs (AMD EPYC).", "Together these used 90 vCPU-minutes."]}}